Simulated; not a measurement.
{"formula": "SrZrO3", "space_group": "Pm-3m", "property": "surface energy and band edges", "of": {"face": "(2 1 0)", "termination": "half a plane of SrO, with ZrO2 at 0.93 Å beneath it as cut"}, "method": {"name": "r²SCAN on a slab, with HSE06 for the band edges that are marked so", "program": "dft", "known_error": "In our tests on ten faces, ionisation energies were on average 0.4 eV off in HSE06 and 0.8 in r²SCAN, and up to 1.1 and 1.7 too low (MgO), and seven faces' affinities 0.3 and 0.4 eV off on average, and up to 0.9 and 1.2; the surface energy is untested."}, "notes": ["The band edges are the crystal's own, and leave out the face's states in the gap.", "The cut leaves half of one plane on each side, and a face that ends in a whole plane can have very different values.", "The cut breaks 26.0 Sr–O (2.93 Å) and 7.8 Zr–O (2.07 Å) bonds per nm², for the two new faces together.", "The slab is bare and stoichiometric. A learned potential (PET-OMat) chose its cut and starting positions, from which r²SCAN relaxed it, with its middle held. A reconstruction may have been missed.", "The remaining notes are on the crystal's structure and ground state.", "The gap in r²SCAN is typically 20 to 30% too narrow, by our tests."], "caution": "Some of these results are doubtful; see the notes after them.", "values": {"surface_energy_J_per_m2": null, "ionisation_energy_eV": 4.74, "electron_affinity_eV": 0.84, "ionisation_energy_hse06_eV": 5.37, "electron_affinity_hse06_eV": 0.5, "gap_at_face_eV": 3.66, "empty_surface_states_below_conduction_bottom_eV": 0.24, "tensile_surface_stress_averaged_over_directions_N_per_m": 2.0, "outer_atoms_move_out_from_slab_middle_A": {"Sr": -0.46, "O": -0.28}}, "structure": {"cell": {"a": 4.147}, "sites": [["Sr", "1a", 0, 0, 0], ["Zr", "1b", 0.5, 0.5, 0.5], ["O", "3c", 0, 0.5, 0.5]], "relaxed_in": "r²SCAN", "starting_structure": "a calculated one from the Materials Project", "slab": {"atoms": 90, "thickness_A": 16.7, "surface_cell": {"a": 8.29, "b": 9.27, "gamma": 90.0}}}, "ground_state": {"method": "r²SCAN", "program": "dft", "energy_above_hull_meV_per_atom": 51, "magnetic_order": "none"}, "notes_on_the_results": {"notes": ["Relaxed in a learned potential, the crystal would itself distort in this face's cell. That may have lowered the surface energy by up to 0.16 J/m², so it isn't given as a value. The slab's free planes may have distorted too, so its other values are less sure.", "Relaxing moves Sr atoms by up to 1.1 Å, so the values are of a face that has rearranged, and may no longer end as it was cut.", "The surface energy isn't converged with thickness: a thinner slab gives 1.43 J/m².", "The lowest of the face's empty states lies only 1.08 eV under the vacuum level, and so may reach well outside the face.", "The surface stress isn't converged with thickness: a thinner slab gives 1.3 N/m.", "Another cut of this face gives 1.3 J/m², as the mean of its two sides.", "Another cut of this face, which the learned potential puts about as low or lower, wasn't calculated to the end or failed a check.", "The remaining notes are on the crystal's structure and ground state.", "The crystal lies 51 meV per atom above another structure of this formula, a measured one (COD 1528398) in space group Pnma."]}, "run_times": {"this_property": ["The learned potential PET-OMat, first guess at the structure, which DFT may not use (5 atoms): 10 s on 4 vCPUs (AMD EPYC).", "The learned potential PET-OMat, screening and relaxations of candidate slabs, 3 runs (at most 128 atoms): from 1.7 min (1 face) to 2.9 min (7 faces) on 16 vCPUs, summing to 6.6 min.", "r²SCAN single point, 15 runs: from 6 s (5 atoms, 150 k-points) to 66 s (35 atoms, 20 k-points, cell with vacuum) on 4 vCPUs (AMD EPYC), summing to 6.0 min.", "r²SCAN single point, 9 runs (cell with vacuum): from 16 s (30 atoms, 15 k-points) to 57 s (90 atoms, 9 k-points) on 16 vCPUs (AMD EPYC), summing to 4.3 min.", "r²SCAN relaxation in a fixed cell (20 atoms, 16 k-points, cell with vacuum, 6 steps): 23 s on 4 vCPUs (AMD EPYC).", "r²SCAN relaxation in a fixed cell, 11 runs (cell with vacuum): from 14 s (30 atoms, 16 k-points, 6 steps) to 1.7 min (90 atoms, 4 k-points, 9 steps) on 16 vCPUs (AMD EPYC), summing to 7.3 min.", "r²SCAN single point with band energies, 6 runs (cell with vacuum): from 18 s (30 atoms, 25 k-points, bands at 23 k-points) to 2.0 min (90 atoms, 9 k-points, bands at 14 k-points) on 16 vCPUs (AMD EPYC), summing to 6.3 min.", "r²SCAN single point with band energies (5 atoms, 5×5×5 k-mesh, bands at 1 k-point): 4 s on 4 vCPUs (AMD EPYC).", "HSE06 single point with band energies (5 atoms, 5×5×5 k-mesh, bands at 1 k-point): 8 s on 16 vCPUs (AMD EPYC).", "HSE06 single point, 4 runs (cell with vacuum): from 33 s (20 atoms, 9 k-points) to 93 min (60 atoms, 4 k-points) on 16 vCPUs (AMD EPYC), summing to 99 min.", "Together these used 33 vCPU-hours.", "These runs were for 6 cuts of its faces together."]}}